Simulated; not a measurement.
{"formula": "Li4Ca2MgSi2N6", "space_group": "C2/m", "property": "self-trapping of a carrier as a small polaron", "of": {"carrier": "electron"}, "method": {"name": "r²SCAN supercell at one k-point, searched from several distortions in PBEsol, with the carrier's self-interaction avoided by taking its energy from an orbital of the distorted, neutral cell and its forces from a run with a twentieth of it", "program": "VASP 6.6.1, with our DFT code for the permittivities", "known_error": "In 34 cases in oxides and halides, of which only three were free holes, it agreed with measurement on whether a carrier traps itself."}, "notes": ["A starting distortion around a single atom was calculated for Ca, and for no other element.", "Only a few of the crystal's bonds and sites were distorted, so a trap elsewhere isn't ruled out.", "The remaining notes are on the crystal's structure and ground state.", "The gap in r²SCAN is typically 20 to 30% too narrow, by our tests."], "values": {"trapping_energy_eV": 0.0}, "structure": {"cell": {"a": 5.876, "b": 9.774, "c": 5.597, "beta": 94.88}, "sites": [["Li", "8j", 0.1611, 0.1711, 0.6244], ["Ca", "4g", 0, 0.3221, 0], ["Mg", "2a", 0, 0, 0], ["Si", "4i", 0.3213, 0, 0.3674], ["N", "4i", 0.378, 0, 0.6873], ["N", "8j", 0.1776, 0.1442, 0.2521]], "relaxed_in": "r²SCAN", "starting_structure": "a calculated one from the Materials Project"}, "ground_state": {"method": "r²SCAN", "program": "our DFT code", "energy_above_hull_meV_per_atom": 0, "magnetic_order": "none"}, "notes_on_the_results": {"notes": ["The supercell has 90 atoms, and its images lie 9.8 Å apart. In that cell, at one mean-value k-point, away from Γ, VASP relaxed two starting distortions with PBEsol, in which none bound the electron, and then the likeliest of them with r²SCAN. In r²SCAN, at that k-point, the undistorted cell's lowest empty orbital is 72% on Ca, 12% on N and 10% on Li, counting only what lies within spheres about the atoms, which would miss much of it if it is s-like.", "No self-trapped electron was found. From the likeliest starting structure it spread too far to count as localised in both functionals, even when the forces that it exerts on the atoms were artificially increased. So the trapping energy is given as 0. A large polaron, wider than the cell, isn't ruled out."]}, "run_times": {"this_property": ["Our DFT code, r²SCAN single point (15 atoms, 60 k-points): 8 s on 4 vCPUs (AMD EPYC).", "Our DFT code, r²SCAN DFPT Γ-point phonons, permittivity and Born charges with their ground state (15 atoms, 60 k-points, further k-points of its own for the field's response): 26 s on 16 vCPUs (AMD EPYC).", "Our DFT code, r²SCAN DFPT Γ-point phonons with their ground state (15 atoms, 240 k-points): 39 s on 16 vCPUs (AMD EPYC).", "pydefect, finite-size charge corrections, 3 runs: 2 to 3 s each on 4 vCPUs (Intel Xeon), summing to 8 s."]}}